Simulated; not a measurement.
{"formula": "InAlN2", "space_group": "Pna2_1", "property": "point defect", "of": {"defect": "O on N's site", "site": ["N", "4a", 0.0596, 0.6032, 0.3545]}, "method": {"name": "HSE06 supercell at one k-point, with the atoms held where r²SCAN left them after a search in PBEsol, and corrected for its size", "program": "VASP 6.6.1, with our DFT code for the band gap and the permittivities, and pydefect 0.10.1 for the correction", "known_error": "Twenty donors' levels were 0.13 eV from measured ones on average, but the eight deeper than 0.1 eV were 0.3 off and the worst 1.2."}, "notes": ["Only the nearest neighbours are listed, so longer bonds may be left out.", "The remaining notes are on the crystal's structure and ground state.", "The gap in r²SCAN is typically 20 to 30% too narrow, by our tests."], "caution": "Some of these results are doubtful; see the notes after them.", "structure": {"cell": {"a": 5.714, "b": 6.646, "c": 5.359}, "sites": [["In", "4a", 0.0908, 0.1235, 0], ["Al", "4a", 0.0761, 0.6256, 0.0028], ["N", "4a", 0.0596, 0.6032, 0.3545], ["N", "4a", 0.1042, 0.147, 0.4061]], "relaxed_in": "r²SCAN", "starting_structure": "a calculated one from the Materials Project"}, "values": {"host_band_gap_eV": 2.78, "stable_charges": [1, 0], "transition_levels": [{"charges": "+1/0", "above_valence_band_eV": 2.75, "below_conduction_band_eV": 0.03, "kind": "shallow donor"}]}, "ground_state": {"method": "r²SCAN", "program": "our DFT code", "energy_above_hull_meV_per_atom": 14, "magnetic_order": "none"}, "notes_on_the_results": {"notes": ["Charges from +1 to −1 were calculated, in a supercell of 64 atoms whose images lie 10.3 Å apart. There, at one mean-value k-point, away from Γ, VASP relaxed ten defect structures with PBEsol, and then, with r²SCAN, the best at each charge that the defect held. A relaxation stops, often at its first step in the second functional, once it is predicted to gain under 4 meV more in the first or 8 meV in the second, and that gain is counted. One that runs out of steps may have up to 50 meV left. The size correction (after Kumagai and Oba) uses a static permittivity of 9.7 to 11.2 by axis. Of two sites it is on the one that is lowest at a charge of +1, by 0.08 eV in PBEsol. Its other charges were started only there, and on another site its levels may differ.", "VASP then ran HSE06 on two of the defect's structures and on the perfect cell, with the atoms held. Those are the states that were stable in r²SCAN or might become so, and the hybrid hasn't tested any other charge. The valence-band top is the perfect cell's highest level, moved by r²SCAN's step from its k-point to the true top, and the gap of 2.8 eV is HSE06's by our DFT code.", "As the Fermi level rises through the gap, the defect's charge goes from +1 to 0. (+1/0) is shallow: no deeper state of its electron was found, and a hydrogen-like model with a calculated band mass of 0.23 free-electron masses binds it by roughly 0.03 eV. No negative state was found to be stable in the gap.", "Counting from the valence-band top, the study from r²SCAN's energies, in the same gap, has (+1/0) shallow, about 0.03 eV from the conduction-band bottom by a hydrogen-like model.", "At a charge of +1, it has 2 Al at 1.90 Å and 2 In at 2.25 Å, where N had 2 Al at 1.89 Å and 2 In at 2.15 Å.", "A shallow level's depth isn't the hybrid's own, since the model takes its mass and permittivity from the study in r²SCAN. HSE06 often makes so wide a gap too narrow, by a few tenths of an eV or, in the widest, by over 2 eV, so levels may lie further from one edge or both than is given, and one just inside the true gap may be missed."]}, "run_times": {"this_property": ["Our DFT code, r²SCAN single point (16 atoms, 48 k-points): 12 s on 4 vCPUs (Intel Xeon 6975P-C).", "Our DFT code, HSE06 single point with band energies (16 atoms, 54 k-points, bands at 2 k-points): 54 s on 16 vCPUs (AMD EPYC).", "Our DFT code, r²SCAN single point with band energies (16 atoms, 108 k-points, bands at 4 k-points): 10 s on 4 vCPUs (AMD EPYC 9R45).", "Our DFT code, r²SCAN DFPT Γ-point phonons, permittivity and Born charges with their ground state (16 atoms, 72 k-points, further k-points of its own for the field's response): 5 s on one H100 GPU.", "pydefect, finite-size charge corrections, 13 runs: 2 s each on 4 vCPUs, summing to 26 s.", "Its runs, timed or not, include those on the perfect crystal, and the semilocal search for the defect's structures."]}}